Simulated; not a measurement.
{"material": "amorphous SiO₂/largely crystalline HfO₂ with an oxide layer of 75% In and 25% Ge", "family": "dipole layers between amorphous silica and largely crystalline hafnia", "design": {"dopant": "Ge", "codopant": "In", "share": 75}, "added_cations_1e14_per_cm2": {"Ge": 1.81, "In": 5.44}, "method": "Learned potentials made this structure. NEP89 quenched the two films, and PET-MAD relaxed them, and then, with every mass set to 25 u, melted the middle of the stack at 5000 K, held it at 3200 K for 4.5 ps, cooled it to 1400 K in 9 ps and then to 100 K, and relaxed it. r²SCAN at 500 eV (PAW, Γ point, dipole correction) then relaxed it for up to 12 steps, towards 0.12 eV/Å. Atoms tagged 0 stayed where the potentials put them, and those tagged 2 moved as one body. The undoped stacks' and crystalline oxides' values were calculated beforehand in the DFT code, with the same PAW files. A threshold shift is the vacuum step of a blank, which is the same stack with a layer of HfO₂, less this stack's.", "check_against_measurements": "This method missed its check: for six elements, differences between mean shifts were 0.32 V off, where 0.25 was allowed and predicting no change gives 0.44. That supports a large change's direction, and not its size. The other quantities are unchecked. No measured shift was compared for Ge. No measured shift was compared for In.", "limits": "There is no silicon channel, gate metal or fixed charge, and the layer was put at the interface by hand. The potentials have no explicit long-range electrostatics. PET-MAD's energies favour large dipoles more than r²SCAN's do, so it probably exaggerates differences between layers. The slab's free faces can set its gap. The melt's height is fixed by an assumed volume for each oxide, which the added thickness mostly repeats.", "note": "This is one small glass. Its step scatters from glass to glass by 0.6 to 1.2 V, depending on the layer, so only the mean of many is a prediction. A state's shares are as the DFT code divides it among the atoms, and another division would give other shares.", "zero_of_the_shifts": "The blank only adds HfO₂ to HfO₂, which should shift nothing, yet its vacuum step lies 0.26 ± 0.05 V from that of the stack with no layer, for an unknown cause. So the zero of these shifts is unsure by about that much, and those from the blank were mostly more negative than the measured ones. This layer's mean shift is negative from the blank and positive from the stack with no layer, so the calculation doesn't show which way it moves a threshold.", "threshold_shift_of_all_cells_V": {"mean": -0.143, "standard_error": 0.076, "cells": 127, "mean_from_the_stack_with_no_layer": 0.118}, "r2SCAN": {"vacuum_step_hafnia_less_silica_eV": -1.593, "slab_gap_eV": 3.386, "highest_filled_state_shares": {"O": 0.94, "Si": 0.0, "Hf": 0.05, "In": 0.0, "Ge": 0.0}, "lowest_empty_state_shares": {"O": 0.58, "Si": 0.04, "Hf": 0.04, "In": 0.29, "Ge": 0.05}, "threshold_shift_V": 0.171, "largest_force_left_eV_per_angstrom": 2.427, "dopants": {"Ge": {"effective_coordination_number": 4.24, "oxygen_bond_angstrom": 1.774, "share_of_its_oxygens_on_Si": 0.56, "share_of_its_oxygens_on_Hf": 0.22}, "In": {"effective_coordination_number": 4.4, "oxygen_bond_angstrom": 2.089, "share_of_its_oxygens_on_Si": 0.45, "share_of_its_oxygens_on_Hf": 0.45}}, "Si_O_Si_bridges": 40, "oxygens_on_one_Si": 16, "O_O_bonds": 0}, "structure_from_the_learned_potentials": {"cell_angstrom": [10.5, 10.5, 29.0], "elements": "O O Si O O O O O O Si Si O Si Si Si O O O Si O O O Si O O O Si Si O O Si O O O Si O Si O O Si O O O O O Si O Si O Si Si O O Si Si Si O O O O O Si O O O O Si Si O O O O Hf Hf O Hf O O Hf O Hf O O Hf Hf O Hf O Hf O O O O O O Hf O O O O O Hf O Hf O O Hf Hf O O Hf O O O O O O O O O Hf O O O O Hf O O Hf Hf Hf O O Hf O Hf Hf O O O O O Hf O In O O Ge O In O In O O O Ge O In In In O O O O O", "tags": "100001000111110101000100000111101001000111011101100111001001000100101010111212121111222121222211111122111121212122212122121122121111222222221122111111111111111111111", "positions_angstrom": [[5.531, 4.546, 10.096], [2.27, 1.735, 8.317], [4.449, 5.534, 6.119], [8.019, 7.15, 5.127], [8.524, 3.012, 6.351], [0.038, 4.994, 10.408], [5.318, 6.712, 5.378], [0.569, 9.319, 8.567], [6.514, 10.289, 7.617], [2.973, 0.82, 9.455], [1.594, 6.826, 12.526], [5.783, 8.64, 9.671], [0.908, 1.86, 11.592], [1.405, 1.478, 14.43], [6.81, 8.898, 8.434], [4.607, 0.283, 12.605], [5.598, 1.404, 5.754], [8.316, 9.062, 9.06], [6.651, 0.181, 6.019], [6.735, 7.722, 7.324], [9.37, 0.597, 7.77], [7.674, 6.591, 15.508], [8.494, 4.187, 7.464], [1.124, 5.967, 8.242], [9.398, 8.479, 6.818], [2.342, 7.92, 7.096], [1.857, 1.486, 6.729], [9.594, 3.725, 10.112], [4.464, 1.247, 9.908], [2.624, 5.548, 12.723], [6.464, 4.004, 13.878], [7.057, 4.287, 8.164], [4.052, 3.295, 12.049], [2.818, 5.676, 6.025], [5.484, 4.293, 8.509], [1.523, 3.278, 12.047], [4.62, 2.615, 6.252], [8.17, 0.663, 5.582], [8.886, 5.684, 7.048], [6.297, 7.981, 11.191], [3.041, 1.627, 14.193], [7.092, 6.624, 10.809], [1.88, 10.378, 6.497], [2.145, 8.069, 13.505], [10.084, 2.302, 10.743], [1.361, 5.75, 9.856], [4.791, 5.529, 7.714], [2.771, 4.245, 11.755], [4.98, 7.773, 12.076], [1.972, 9.331, 7.73], [1.638, 6.504, 6.776], [8.123, 4.108, 10.694], [4.835, 2.51, 18.476], [6.815, 5.013, 10.993], [9.27, 1.555, 6.447], [6.573, 7.714, 5.705], [1.566, 7.046, 10.865], [0.367, 1.914, 6.17], [4.869, 4.063, 5.519], [8.029, 4.123, 14.35], [4.868, 2.918, 7.853], [9.285, 6.987, 6.165], [3.149, 9.836, 8.722], [6.392, 4.849, 12.511], [9.59, 3.572, 8.492], [6.321, 9.27, 5.232], [5.317, 9.203, 16.623], [9.541, 9.507, 8.074], [1.947, 0.936, 10.726], [3.066, 2.214, 5.932], [2.639, 4.765, 10.197], [0.346, 6.641, 5.774], [4.903, 4.083, 19.873], [8.46, 4.284, 19.777], [1.329, 0.385, 18.314], [3.132, 0.624, 22.336], [6.643, 8.37, 19.952], [8.382, 9.716, 21.857], [4.976, 9.504, 19.741], [6.631, 7.311, 23.871], [10.12, 1.552, 18.714], [6.773, 3.061, 19.869], [10.096, 0.319, 20.274], [6.788, 1.684, 18.382], [10.132, 5.872, 22.347], [3.128, 4.498, 23.821], [8.385, 3.207, 23.444], [9.731, 8.233, 15.355], [4.883, 8.459, 23.441], [6.566, 5.518, 20.288], [1.383, 6.988, 22.055], [4.88, 1.742, 22.05], [4.882, 6.99, 22.053], [3.13, 9.748, 23.804], [8.451, 0.335, 18.291], [8.531, 9.332, 19.686], [1.17, 0.261, 15.437], [10.127, 3.006, 20.114], [8.019, 5.327, 18.116], [10.278, 8.391, 19.649], [10.13, 7.31, 23.87], [3.132, 5.871, 22.347], [5.278, 10.422, 17.766], [1.225, 4.37, 19.805], [6.48, 0.438, 20.131], [1.103, 2.951, 18.081], [6.631, 5.874, 22.344], [2.903, 1.781, 18.467], [10.136, 2.057, 23.864], [3.12, 5.433, 16.356], [8.382, 8.462, 23.442], [3.265, 8.259, 19.66], [8.387, 4.466, 21.864], [1.386, 1.742, 22.045], [1.377, 9.713, 21.857], [6.511, 2.921, 16.675], [6.634, 9.754, 23.813], [3.29, 0.354, 20.043], [4.887, 9.714, 21.858], [10.137, 4.5, 23.822], [1.49, 9.324, 19.616], [3.132, 2.054, 23.871], [10.082, 5.539, 20.271], [8.179, 8.141, 17.915], [4.878, 4.464, 21.865], [4.881, 3.207, 23.446], [3.169, 5.614, 20.125], [6.632, 4.5, 23.815], [3.103, 6.644, 18.193], [4.733, 3.969, 16.603], [1.476, 4.209, 16.448], [4.942, 5.268, 18.187], [8.38, 6.991, 22.053], [10.134, 0.622, 22.338], [6.632, 2.06, 23.867], [1.382, 8.457, 23.442], [6.632, 0.625, 22.339], [3.134, 7.308, 23.873], [10.131, 9.752, 23.812], [8.383, 1.742, 22.051], [1.938, 8.198, 17.505], [1.43, 5.508, 18.183], [1.385, 3.206, 23.443], [1.382, 4.462, 21.862], [6.642, 6.767, 18.579], [3.144, 2.785, 16.638], [2.935, 3.109, 19.931], [4.358, 1.962, 13.153], [10.184, 5.026, 15.996], [9.352, 6.06, 14.41], [0.66, 1.1, 12.994], [5.736, 0.108, 10.875], [7.082, 9.326, 11.685], [5.042, 7.894, 17.619], [0.094, 6.489, 12.951], [8.169, 8.14, 16.176], [6.771, 9.213, 15.857], [1.232, 8.791, 15.687], [8.262, 4.165, 16.438], [4.089, 8.891, 13.509], [5.393, 4.652, 14.883], [5.983, 2.423, 13.651], [4.151, 9.256, 15.497], [8.646, 2.823, 18.068], [0.901, 2.87, 15.039]]}, "structure_after_r2SCAN": {"cell_angstrom": [10.5, 10.5, 29.0], "elements": "O O Si O O O O O O Si Si O Si Si Si O O O Si O O O Si O O O Si Si O O Si O O O Si O Si O O Si O O O O O Si O Si O Si Si O O Si Si Si O O O O O Si O O O O Si Si O O O O Hf Hf O Hf O O Hf O Hf O O Hf Hf O Hf O Hf O O O O O O Hf O O O O O Hf O Hf O O Hf Hf O O Hf O O O O O O O O O Hf O O O O Hf O O Hf Hf Hf O O Hf O Hf Hf O O O O O Hf O In O O Ge O In O In O O O Ge O In In In O O O O O", "tags": "100001000111110101000100000111101001000111011101100111001001000100101010111212121111222121222211111122111121212122212122121122121111222222221122111111111111111111111", "positions_angstrom": [[5.525, 4.539, 10.101], [2.27, 1.735, 8.317], [4.449, 5.534, 6.119], [8.019, 7.15, 5.127], [8.524, 3.012, 6.351], [0.031, 4.93, 10.383], [5.318, 6.712, 5.378], [0.569, 9.319, 8.567], [6.514, 10.289, 7.617], [2.992, 0.801, 9.469], [1.503, 6.55, 12.504], [5.771, 8.552, 9.615], [0.814, 1.754, 11.516], [1.388, 1.037, 14.287], [6.81, 8.898, 8.434], [4.275, 0.301, 12.79], [5.598, 1.404, 5.754], [8.323, 9.06, 9.055], [6.651, 0.181, 6.019], [6.735, 7.722, 7.324], [9.37, 0.597, 7.77], [7.712, 6.066, 15.419], [8.494, 4.187, 7.464], [1.124, 5.967, 8.242], [9.398, 8.479, 6.818], [2.342, 7.92, 7.096], [1.857, 1.486, 6.729], [9.542, 3.702, 10.11], [4.443, 1.188, 10.024], [2.591, 5.346, 12.681], [6.578, 3.374, 13.473], [7.057, 4.287, 8.164], [4.022, 3.207, 11.95], [2.818, 5.676, 6.025], [5.484, 4.293, 8.509], [1.442, 3.172, 11.944], [4.62, 2.615, 6.252], [8.17, 0.663, 5.582], [8.886, 5.684, 7.048], [6.076, 8.036, 11.178], [2.693, 2.087, 14.04], [6.935, 6.647, 10.983], [1.88, 10.378, 6.497], [1.996, 7.692, 13.582], [9.959, 2.245, 10.727], [1.346, 5.678, 9.826], [4.791, 5.529, 7.714], [2.719, 4.101, 11.659], [4.72, 7.848, 12.013], [1.972, 9.331, 7.73], [1.638, 6.504, 6.776], [8.104, 4.17, 10.721], [4.893, 1.81, 18.327], [6.759, 5.038, 11.042], [9.27, 1.555, 6.447], [6.573, 7.714, 5.705], [1.523, 6.926, 10.889], [0.367, 1.914, 6.17], [4.869, 4.063, 5.519], [8.008, 3.538, 14.21], [4.868, 2.918, 7.853], [9.285, 6.987, 6.165], [3.149, 9.836, 8.722], [6.398, 4.708, 12.571], [9.59, 3.572, 8.492], [6.321, 9.27, 5.232], [5.366, 8.55, 16.541], [9.541, 9.507, 8.074], [1.862, 0.855, 10.667], [3.066, 2.214, 5.932], [2.612, 4.671, 10.121], [0.346, 6.641, 5.774], [4.963, 3.364, 19.744], [8.527, 3.532, 19.647], [1.386, -0.405, 18.1], [3.192, -0.148, 22.216], [6.696, 7.593, 19.837], [8.441, 8.944, 21.738], [5.047, 8.709, 19.641], [6.69, 6.539, 23.751], [10.192, 0.797, 18.593], [6.84, 2.304, 19.741], [10.207, -0.452, 20.141], [6.843, 0.926, 18.29], [10.191, 5.1, 22.228], [3.187, 3.726, 23.701], [8.445, 2.435, 23.324], [9.799, 7.796, 15.364], [4.943, 7.687, 23.322], [6.64, 4.772, 20.143], [1.443, 6.216, 21.935], [4.94, 0.97, 21.931], [4.942, 6.218, 21.933], [3.189, 8.976, 23.684], [8.509, -0.424, 18.209], [8.598, 8.563, 19.592], [1.959, -0.479, 14.683], [10.165, 2.234, 20.005], [8.092, 4.533, 17.936], [10.347, 7.625, 19.55], [10.19, 6.538, 23.75], [3.192, 5.099, 22.228], [5.291, 9.73, 17.727], [1.295, 3.605, 19.698], [6.521, -0.319, 20.02], [1.206, 2.196, 18.067], [6.69, 5.102, 22.225], [2.981, 1.0, 18.428], [10.195, 1.285, 23.744], [3.206, 4.579, 16.181], [8.442, 7.69, 23.323], [3.299, 7.506, 19.49], [8.446, 3.694, 21.745], [1.446, 0.97, 21.926], [1.437, 8.941, 21.737], [6.593, 2.192, 16.544], [6.694, 8.982, 23.694], [3.304, -0.419, 19.957], [4.947, 8.942, 21.738], [10.196, 3.728, 23.702], [1.534, 8.587, 19.517], [3.191, 1.282, 23.751], [10.151, 4.77, 20.129], [8.264, 7.394, 17.848], [4.937, 3.692, 21.745], [4.941, 2.435, 23.326], [3.231, 4.864, 19.977], [6.692, 3.728, 23.696], [3.149, 5.894, 18.021], [4.745, 3.103, 16.484], [1.518, 3.412, 16.367], [5.001, 4.518, 18.012], [8.44, 6.219, 21.934], [10.193, -0.15, 22.218], [6.691, 1.288, 23.747], [1.442, 7.685, 23.322], [6.691, -0.147, 22.219], [3.194, 6.536, 23.754], [10.191, 8.98, 23.693], [8.443, 0.97, 21.931], [1.981, 7.394, 17.294], [1.509, 4.709, 18.019], [1.444, 2.434, 23.324], [1.442, 3.69, 21.743], [6.726, 5.995, 18.404], [3.183, 1.953, 16.572], [3.035, 2.347, 19.868], [4.268, 2.035, 13.232], [10.259, 4.33, 15.767], [9.375, 5.562, 14.35], [0.526, 0.952, 12.892], [5.743, 0.353, 11.293], [6.89, 9.306, 11.768], [5.13, 7.198, 17.498], [0.019, 6.109, 12.881], [8.226, 7.601, 16.123], [6.852, 8.684, 15.864], [1.347, 8.268, 15.568], [8.404, 3.328, 16.272], [3.737, 8.9, 13.456], [5.108, 3.107, 14.39], [6.254, 1.927, 12.677], [4.211, 8.653, 15.45], [8.721, 2.05, 17.929], [0.526, 1.796, 15.474]]}, "run_times": ["melt and quench of 2 cells with the learned potential PET-MAD, 64 runs (165 atoms): 2,403 to 6,592 s each on 4 vCPUs (AMD EPYC, Intel Xeon).", "r²SCAN relaxation, 128 runs (165 atoms): 144 to 1,420 s each on 16 vCPUs (AMD EPYC, Intel Xeon).", "HSE06 single point, 4 runs (165 atoms): 436 to 690 s each on 16 vCPUs (AMD EPYC, Intel Xeon)."]}